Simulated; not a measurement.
{"formula": "BiSbTe3", "space_group": "P2/m", "property": "a dopant's or impurity's charge states, levels and formation energy", "of": {"defect": "Sn on Te's site", "site": ["Te", "2n", 0.2771, 0.5, 0.3604]}, "series": ["Guests on Te's site in BiSbTe3 (P2/m)", "Sn on Te's site in different crystals"], "results": {"r²SCAN+rVV10": {"method": {"name": "r²SCAN+rVV10 supercell at one k-point, searched from several starting structures in PBEsol, corrected for its size, and set against HSE06's band edges, with the energies of the states that are stable or nearly so from a larger supercell of 100 atoms at four k-points", "program": "VASP 6.6.1 for the supercells and the alignment of the band edges, and our DFT code for the host's permittivities, gap in HSE06 and competing phases, with our own scripts for the search, the relaxations and the size correction", "known_error": "As it's run here, against 16 measured levels of s and p elements on a site (12 in Si or Ge), this method was 0.09 eV off on average, or 7% of the gap (34% at worst), where guessing mid-gap is 31% off. That passed our mark. It gave no value for 2 more. For impurities of all sorts it missed our pass mark in Ge, since it lacked over a fifth of the levels and it often mistook the change from one guest to another: 29 levels were 24% of the gap off on average, and mostly too high. The tests of the method as it's run here weren't blind: the calculation, and our rules for which values count, were refined after results on those cases had been seen, though nothing was fitted to them. Formation energies were checked only for 8 interstitial 3d metals in Si, and were 0.43 eV (16%) from measured ones on average, and mostly too low.", "formation_energies": "They are VASP's, all raised by 0.01 eV, which is our DFT code's difference from it on single points at a charge of −2, each with its own elements. That is because VASP's PAW files here are lighter."}, "values": {"host_band_gap_in_HSE06_eV": 0.6, "stable_charges": null, "transition_levels": [{"charges": "-1/-2", "above_valence_band_eV": null, "below_conduction_band_eV": null}], "formation_energy_with_fermi_level_at_valence_band_top_eV": {"-1": null, "-2": 1.84}, "formation_energy_with_fermi_level_in_mid_gap_eV": 1.23, "growth_for_these_energies": {"favours_the_defect": "most", "chemical_potentials_from_elements_at_0_K_eV": {"Sn": -0.35, "Te": -0.22}, "in_equilibrium_with": ["elemental Sb", "solid Sb₂Te₃ from the Materials Project", "solid Bi₂Te₃ from the Materials Project", "solid Bi₂Sn₂Te₅ from OQMD"]}, "unpaired_electrons": {"-1": 1, "-2": 0}}, "bader_charges": {"method": "Bader's partition of r²SCAN+rVV10's density in our DFT code, on VASP's structures and spins, in units of e. They are usually much smaller than formal charges.", "by_the_cell's_charge": {"+2": {"guest": 0.45, "atom_that_it_replaces": -0.41, "nearest_neighbours": [{"element": "Sb", "count": 1, "mean_charge": 0.26, "in_the_perfect_crystal": 0.6}, {"element": "Te", "count": 3, "mean_charge": -0.39, "in_the_perfect_crystal": -0.38}]}, "0": {"guest": 0.24, "atom_that_it_replaces": -0.41, "nearest_neighbours": [{"element": "Bi", "count": 2, "mean_charge": 0.52, "in_the_perfect_crystal": 0.77}, {"element": "Sb", "count": 1, "mean_charge": 0.27, "in_the_perfect_crystal": 0.6}, {"element": "Te", "count": 2, "mean_charge": -0.42, "in_the_perfect_crystal": -0.39}]}, "−2": {"guest": 0.12, "atom_that_it_replaces": -0.41, "nearest_neighbours": [{"element": "Bi", "count": 2, "mean_charge": 0.4, "in_the_perfect_crystal": 0.77}, {"element": "Sb", "count": 1, "mean_charge": 0.27, "in_the_perfect_crystal": 0.6}, {"element": "Te", "count": 3, "mean_charge": -0.43, "in_the_perfect_crystal": -0.38}]}}}, "second_code": {"method": "Our DFT code repeated the stable states in r²SCAN+rVV10 as single points on VASP's structures and spins, with its own PAW files and its own energies of the elements. It then searched each for a lower electronic state, with the spin free and the atoms held. The structures, the band edges, any change in a larger supercell and any hydrogen-like estimate are taken from the first calculation, so those aren't checked.", "formation_energy_from_the_elements_in_mid_gap": {"VASP_eV": 1.09, "dft_eV": 1.1, "difference_as_percent": 1.0}, "search_by_charge": {"+2": "It found no state more than 0.05 eV lower.", "0": "It found no state more than 0.05 eV lower.", "−2": "It found no state more than 0.05 eV lower."}}}, "HSE06": {"method": {"name": "HSE06 supercell at one k-point, with the atoms relaxed from where r²SCAN+rVV10 left them after a search in PBEsol, and also from where the other hybrid did, and corrected for its size, with r²SCAN+rVV10's changes of energy in a larger supercell of 100 atoms at four k-points", "program": "Our DFT code, after the semilocal runs in VASP 6.6.1, with our own scripts for the search, the relaxations and the size correction", "known_error": "As it's run here, against 18 measured levels of s and p elements on a site (13 in Si or Ge), this method was 0.08 eV off on average, or 9% of the gap (36% at worst), and mostly too high, where guessing mid-gap is 32% off. That passed our mark. For impurities of all sorts it missed our pass mark in Ge, since it lacked over a fifth of the levels and it often mistook the change from one guest to another: 30 levels were 24% of the gap off on average, and mostly too high. The tests of the method as it's run here weren't blind: the calculation, and our rules for which values count, were refined after results on those cases had been seen, though nothing was fitted to them."}, "values": {"host_band_gap_eV": 0.63, "stable_charges": [2, 0, -2], "further_charges_may_be_stable": true, "transition_levels": [{"charges": "+2/0", "above_valence_band_eV": 0.17, "below_conduction_band_eV": 0.47}, {"charges": "0/-2", "above_valence_band_eV": 0.22, "below_conduction_band_eV": 0.41}]}}, "DD-RSH-CAM": {"method": {"name": "DD-RSH-CAM supercell at one k-point, with the atoms relaxed from where r²SCAN+rVV10 left them after a search in PBEsol, and also from where the other hybrid did, and corrected for its size, with r²SCAN+rVV10's changes of energy in a larger supercell of 100 atoms at four k-points", "program": "Our DFT code, after the semilocal runs in VASP 6.6.1, with our own scripts for the search, the relaxations and the size correction", "known_error": "As it's run here, against 16 measured levels of s and p elements on a site (13 in Si or Ge), this method was 0.10 eV off on average, or 10% of the gap (42% at worst), and mostly too high, where guessing mid-gap is 31% off. That passed our mark. It gave no value for 2 more. For impurities of all sorts it missed our pass mark in Ge, since it lacked over a fifth of the levels and it often mistook the change from one guest to another: 30 levels were 23% of the gap off on average, and mostly too high. The tests of the method as it's run here weren't blind: the calculation, and our rules for which values count, were refined after results on those cases had been seen, though nothing was fitted to them."}, "values": {"host_band_gap_eV": 0.47, "stable_charges": [2, 0, -2], "further_charges_may_be_stable": true, "transition_levels": [{"charges": "+2/0", "above_valence_band_eV": 0.04, "below_conduction_band_eV": 0.43}, {"charges": "0/-2", "above_valence_band_eV": 0.09, "below_conduction_band_eV": 0.38}]}}}, "formation_energy_from_the_elements_in_mid_gap": {"about": "The guest comes from its element at 0 K, and any atom that it replaces returns to its own, so no compound limits their chemical potentials. The Fermi level is in the middle of HSE06's gap, and each method has its own lowest charge there. The elements have r²SCAN's structures and magnetic orders in each method, but for weak moments and moves worth under 0.05 eV, and any change that r²SCAN found in a larger supercell is added in each. Unless it's noted otherwise, the r²SCAN and rev-vdW-DF2 values are VASP's, shifted by our DFT code's difference from it on single points in r²SCAN. The HSE06 value comes from the same code and supercells as its levels, with no dispersion forces. The rev-vdW-DF2 value comes from single points in VASP on r²SCAN's structures and spins, at each charge within 0.5 eV of the lowest in r²SCAN. HSE06's and rev-vdW-DF2's formation energies haven't been checked against measurements.", "r²SCAN+rVV10": {"program": "VASP, shifted towards our DFT code", "charge": -2, "energy_eV": 1.1}, "HSE06": {"program": "our DFT code", "charge": -2, "energy_eV": 1.08, "by_charge_with_fermi_level_at_valence_band_top_eV": {"+2": 0.95, "0": 1.28, "−2": 1.72}}, "rev-vdW-DF2": {"program": "VASP, shifted towards our DFT code", "charge": -2, "energy_eV": 0.85}, "agreement": {"on_the_sign": "they agree", "spread_eV": 0.25, "spread_as_percent_of_the_mean_size": 25}}, "explaining_quantities": {"about": "These are for the first supercell, and the charges that came out stable, except those whose energy is only an estimate. Each functional relaxes from the last one's structure, and stops once it's predicted to gain under 8 meV more (16 in r²SCAN, after its first step), so distances may be a few hundredths of an Å off its own minimum, or still the last one's. One k-point can split bonds that should be equal, by as much as 6% for a soft centre in a narrow gap, and so a splitting of that size doesn't show a real distortion. A guest's move off its site may be false too. Orbitals are Kohn–Sham ones at the supercell's one k-point, which misses the band edges, and count from that functional's own valence-band top with no correction for the cell's charge, so they aren't transition levels. The nearest atoms needn't all be bonded.", "host_band_edges_on_r²SCAN+rVV10's_structure_with_the_mean_potentials_aligned": {"r²SCAN+rVV10": {"valence_band_top_eV": 0.0, "conduction_band_bottom_eV": 0.44}, "HSE06": {"valence_band_top_eV": -0.16, "conduction_band_bottom_eV": 0.44}}, "host_static_permittivity_in_r²SCAN_principal_values": [27.1, 157.0, 159.9], "r²SCAN+rVV10": {"moments_and_shares": "within VASP's atomic spheres", "nearest_atoms_of_the_replaced_atom_Å": {"Sb": [3.02], "Bi": [3.05, 3.06]}, "by_charge": {"+2": {"is_settled": false, "nearest_atoms_Å": {"Te": [2.96, 2.99, 3.43], "Sb": [3.07]}, "guest_off_its_site_Å": 0.91, "largest_move_of_a_host_atom_Å": 0.55, "the_cell's_moment_μB": 0, "highest_filled_orbital": {"eV": -0.22, "percent_on_the_guest": 6}, "lowest_empty_orbital": {"eV": 0.5, "percent_on_the_guest": 8}}, "0": {"is_settled": false, "nearest_atoms_Å": {"Sb": [2.98], "Bi": [3.01, 3.19], "Te": [3.06, 3.58, 3.69]}, "guest_off_its_site_Å": 0.39, "largest_move_of_a_host_atom_Å": 0.49, "the_cell's_moment_μB": 0, "highest_filled_orbital": {"eV": -0.28, "percent_on_the_guest": 6}, "lowest_empty_orbital": {"percent_on_the_guest": 13}}, "-2": {"is_settled": false, "nearest_atoms_Å": {"Sb": [3.0], "Bi": [3.02, 3.03], "Te": [3.49, 3.54, 3.58]}, "guest_off_its_site_Å": 0.43, "largest_move_of_a_host_atom_Å": 0.32, "the_cell's_moment_μB": 0, "highest_filled_orbital": {"eV": 0.03, "percent_on_the_guest": 13}, "lowest_empty_orbital": {"eV": 0.67, "percent_on_the_guest": 1}}}}, "HSE06": {"moments_and_shares": "Hirshfeld's and Voronoi's, in our DFT code", "nearest_atoms_of_the_replaced_atom_Å": {"Sb": [2.99], "Bi": [3.04, 3.06]}, "by_charge": {"+2": {"nearest_atoms_Å": {"Te": [2.92, 2.96, 3.47], "Sb": [3.06]}, "guest_off_its_site_Å": 0.99, "largest_move_of_a_host_atom_Å": 0.6, "the_cell's_moment_μB": 0, "highest_filled_orbital": {"percent_on_the_guest": 7}, "lowest_empty_orbital": {"eV": 0.88, "percent_on_the_guest": 7}}, "0": {"nearest_atoms_Å": {"Te": [2.96, 3.68], "Sb": [2.97], "Bi": [3.02, 3.22]}, "guest_off_its_site_Å": 0.4, "largest_move_of_a_host_atom_Å": 0.67, "the_cell's_moment_μB": 0, "highest_filled_orbital": {"eV": -0.24, "percent_on_the_guest": 7}, "lowest_empty_orbital": {"eV": 0.75, "percent_on_the_guest": 12}}, "-2": {"nearest_atoms_Å": {"Sb": [3.0], "Bi": [3.03, 3.04], "Te": [3.56, 3.59, 3.61]}, "guest_off_its_site_Å": 0.46, "the_cell's_moment_μB": 0, "highest_filled_orbital": {"eV": 0.06, "percent_on_the_guest": 12}, "lowest_empty_orbital": {"eV": 0.94, "percent_on_the_guest": 1}}}}, "DD-RSH-CAM": {"moments_and_shares": "Hirshfeld's and Voronoi's, in our DFT code", "nearest_atoms_of_the_replaced_atom_Å": {"Sb": [3.01], "Bi": [3.05, 3.06]}, "by_charge": {"+2": {"nearest_atoms_Å": {"Te": [2.94, 2.98, 3.45], "Sb": [3.08]}, "guest_off_its_site_Å": 0.93, "largest_move_of_a_host_atom_Å": 0.55, "the_cell's_moment_μB": 0, "highest_filled_orbital": {"eV": -0.22, "percent_on_the_guest": 7}, "lowest_empty_orbital": {"eV": 0.63, "percent_on_the_guest": 8}}, "0": {"nearest_atoms_Å": {"Sb": [3.0], "Bi": [3.04, 3.2], "Te": [3.05, 3.59, 3.67]}, "guest_off_its_site_Å": 0.42, "largest_move_of_a_host_atom_Å": 0.51, "the_cell's_moment_μB": 0, "highest_filled_orbital": {"eV": -0.27, "percent_on_the_guest": 9}, "lowest_empty_orbital": {"eV": 0.46, "percent_on_the_guest": 11}}, "-2": {"nearest_atoms_Å": {"Sb": [3.02], "Bi": [3.05, 3.06], "Te": [3.5, 3.55, 3.58]}, "guest_off_its_site_Å": 0.46, "largest_move_of_a_host_atom_Å": 0.32, "the_cell's_moment_μB": 0, "highest_filled_orbital": {"eV": 0.02, "percent_on_the_guest": 12}, "lowest_empty_orbital": {"eV": 0.75, "percent_on_the_guest": 1}}}}}, "structure": {"host": {"relaxed_in": "r²SCAN+rVV10", "relaxed_by": "our DFT code", "cell": {"a": 7.526, "b": 4.339, "c": 10.692, "beta": 103.61}, "sites": [["Bi", "2m", 0.3967, 0, 0.1951], ["Sb", "2n", 0.1013, 0.5, 0.8084], ["Te", "1a", 0, 0, 0], ["Te", "1e", 0.5, 0.5, 0], ["Te", "2m", 0.2064, 0, 0.646], ["Te", "2n", 0.2771, 0.5, 0.3604]], "starting_structure": "an ordered model of a disordered alloy, made by putting other elements into a structure from the Materials Project or the Crystallography Open Database and relaxing it with the learned potential PET-OMat"}, "defect_in_r²SCAN+rVV10": {"supercell_vectors_Å": [[-7.526, 8.678, 0.004], [5.016, 4.339, 10.388], [2.51, 8.678, -10.393]], "the_16_nearest_atoms_from_the_guest_by_charge_Å": {"+2, not settled": [["Te", -1.03, -2.07, 1.84], ["Te", -1.06, 2.04, 1.92], ["Sb", -2.23, -0.07, -2.1], ["Te", 2.81, -0.12, 1.97], ["Bi", 1.58, 2.1, -2.63], ["Bi", 1.57, -2.39, -2.8], ["Te", -3.56, 2.11, -0.85], ["Te", 0.23, 4.2, -0.86], ["Te", -3.57, -2.31, -0.84], ["Sb", -2.25, -0.08, 3.71], ["Bi", 1.5, 2.03, 3.7], ["Te", 0.2, -4.4, -0.89], ["Bi", 1.49, -2.26, 3.62], ["Te", 4.08, 2.01, -0.96], ["Te", 4.11, -2.32, -0.99], ["Te", -4.75, -0.11, 1.98]], "0, not settled": [["Sb", -2.4, 0.07, -1.75], ["Bi", 1.19, -2.05, -1.86], ["Te", -1.12, -1.75, 2.25], ["Bi", 1.26, 2.28, -1.84], ["Te", 2.6, 0.06, 2.47], ["Te", -1.29, 2.36, 2.52], ["Te", -3.71, -2.1, -0.41], ["Te", -3.69, 2.26, -0.41], ["Te", -0.02, -4.34, -0.35], ["Te", 3.88, -2.13, -0.48], ["Te", -0.03, 4.49, -0.34], ["Te", 3.9, 2.23, -0.44], ["Sb", -2.43, 0.15, 4.08], ["Te", 2.5, 0.05, -4.12], ["Te", -1.2, -2.11, -4.18], ["Bi", 1.3, -2.12, 4.18]], "-2, not settled": [["Sb", -2.3, 0.05, -1.93], ["Bi", 1.19, -2.0, -1.92], ["Bi", 1.14, 2.06, -1.91], ["Te", 2.54, -0.01, 2.4], ["Te", -1.34, -2.16, 2.47], ["Te", -1.33, 2.2, 2.5], ["Te", -3.66, -2.2, -0.47], ["Te", -3.67, 2.19, -0.47], ["Te", -0.04, -4.36, -0.42], ["Te", -0.08, 4.37, -0.41], ["Te", 3.86, -2.19, -0.5], ["Te", 3.88, 2.16, -0.51], ["Te", -1.22, 2.15, -4.17], ["Sb", -2.51, -0.02, 4.17], ["Te", 2.5, 0.0, -4.18], ["Bi", 1.32, 2.15, 4.17]]}}}, "notes": {"on all the methods": ["Charges from +2 to −2 were calculated, in a supercell of 50 atoms whose images lie 11.5 Å apart. There, at one mean-value k-point, away from Γ, VASP relaxed 100 defect structures with PBEsol, and then, with r²SCAN+rVV10, the best at each charge that the defect held. A relaxation stops, often at its first step in the second functional, once it is predicted to gain under 4 meV more in the first or 8 meV in the second (16 after its first step), and that gain is counted. One that runs out of steps may have up to 50 meV left. The size correction (after Kumagai and Oba) uses a static permittivity of 27 to 160 by axis. Across a direct gap of only 0.47 eV that permittivity may be too large, and so the correction too small. It may also be unconverged. Of the structures in PBEsol, 28 began from random distortions on the reported site, at charges of +2, +1, 0, −1 and −2. Where PBEsol left other forms near the best there, the lowest few were relaxed in r²SCAN+rVV10 too. Last, ten in PBEsol began from the best structure of a nearby charge. That stage found no clearly lower state that is counted. Since the first supercell's size can decide between close structures, six more of them, at charges of +2, +1 and 0, were relaxed in r²SCAN+rVV10 in a larger one too. No clearly lower state came of that. Each of three sites of Te had its own search through the charges. The numbers here are for the site Te4, on which the defect costs least in r²SCAN+rVV10, to within 0.05 eV, at a charge of 0. Of the four sites that Te has, only three were calculated.", "The levels on the other sites are only for information, and are from r²SCAN+rVV10's energies in the first supercell, counted from HSE06's valence-band top. On Te1 it costs 0.06 eV more in mid-gap, and has (0/−1) shallow, under 0.01 eV from the valence-band top by a hydrogen-like model; (−1/−2) shallow, under 0.01 eV from the valence-band top by a hydrogen-like model. On Te2 it costs 0.21 eV more in mid-gap, and has (0/−1) shallow, under 0.01 eV from the valence-band top by a hydrogen-like model; (−1/−2) shallow, under 0.01 eV from the valence-band top by a hydrogen-like model.", "Only the nearest neighbours are listed, so longer bonds may be left out.", "An element's sites are numbered in the order in which the structure lists them.", "Every value leaves out spin–orbit coupling, which in r²SCAN+rVV10 narrows the host's gap by 0.35 eV (78%).", "The host was relaxed with its symmetry kept. On a coarser k-mesh that both codes took, VASP's gap with the supercell's PAW files differs from our DFT code's in HSE06 by −0.069 eV (−11.4%), and in DD-RSH-CAM by −0.055 eV (−11.9%). The conduction-band bottom is set by our DFT code's gap, so depths below it from VASP's cells would change by as much against VASP's own.", "DD-RSH-CAM's share of exact exchange comes from the electronic permittivity in r²SCAN, and wasn't made self-consistent. Fitted to the screening in the random-phase approximation on r²SCAN's bands, its inverse range is 1.17 Å⁻¹.", "Spin–orbit coupling closes the host's gap in r²SCAN, or nearly does, and may invert its bands, so that gap's change may understate how far the edges move.", "The search can still miss a lower structure. In 91 settled defects of a random sample, twelve further random starting structures at each charge that they held lowered the least energy at some Fermi level by over 0.1 eV in 11, in r²SCAN's first supercell. The median of those falls was 0.4 eV (17% of the gap), and the largest 1.9 eV. Counting unstable charges too, 27 of 424 states fell by over 0.1 eV. This record's values include no such further random structures.", "To scale any error here, 0.1 eV is 17% of this crystal's gap in HSE06. The tests and other runs of ours that the methods' notes cite mostly used earlier builds of the programs."], "on r²SCAN+rVV10": ["Aligned by the mean electrostatic potential, HSE06's valence-band top lies 0.16 eV below r²SCAN+rVV10's, and its conduction-band bottom 0.01 eV above r²SCAN+rVV10's, whose gap is 0.44 eV with the supercell's settings. Unless it is said below, a deep level stays put while those edges move, so its depth changes by that edge's shift.", "With r²SCAN+rVV10, VASP also relaxed the states that are stable or nearly so in a larger supercell, of 100 atoms whose images lie 15.1 Å apart, and corrected them likewise. That changed their energies by +0.46 eV at +2, +0.30 eV at +1, +0.25 eV at 0, +0.10 eV at −1 and +0.01 eV at −2. In that cell they and the perfect crystal were last relaxed with four k-points in place of one, which by itself changed their energies by up to 0.03 eV, except that a state with a trapped or a widely spread carrier kept one, and takes that change from a state without it. The results include those changes, while the structures and the relaxation that follows a capture are the first cell's. Any other charge takes the change of the nearest one that was repeated. Counting from the valence-band top, the first cell alone gave (+2/0) at 0.20 eV; (0/−2) at 0.30 eV. Not all of that is settled. A still larger cell might move (+2/0) and (0/−2) by up to as much again, either way.", "At a charge of −2, it has 1 Sb at 3.00 Å, 2 Bi at 3.03 Å and 3 Te at 3.49 to 3.58 Å, where Te had 1 Sb at 2.99 Å and 2 Bi at 3.06 Å, and lies 0.4 Å off the site. At a charge of 0, it has 1 Sb at 2.98 Å, 2 Bi at 3.01 to 3.19 Å and 2 Te at 3.06 to 3.58 Å, where Te had 1 Sb at 2.99 Å and 2 Bi at 3.06 Å, and lies 0.4 Å off the site. At a charge of +2, it has 3 Te at 2.96 to 3.43 Å and 1 Sb at 3.07 Å, where Te had 1 Sb at 2.99 Å and 2 Bi at 3.06 Å (of which 2 Bi are now 3.72 to 3.99 Å away), and lies 0.9 Å off the site.", "These energies put the crystal 2 meV per atom above its competing phases of other formulas, which is within the functional's error, so it is taken as level with them, which narrows the chemical potentials' range or fixes them.", "The following capture's numbers are only for information, and aren't settled, since the energy of one of its two charges isn't. At a charge of −1 the defect can capture a hole from the valence-band top, which frees 0.33 eV. The atoms then move, by 5.8 amu^½ Å in mass-weighted distance, and give 0.13 eV to phonons, so the emission peaks at 0.20 eV. Of that relaxation, 0.02 eV is the correction for the cell's size, mostly for the ions' polarisation beyond it. The motion and its forces are only those within the cell. By the forces that set off that motion, the phonons' mean energy is 7 meV, and so the Huang–Rhys factor is 18. That makes the band 0.07 eV wide at half its height in the cold, and 0.19 eV at 300 K. The two states' parabolas cross 0.07 eV up, which is the classical barrier to capture without light. Any error in HSE06's gap passes into these energies. This capture is at the level (0/−1), 0.33 eV above the valence-band top and 0.28 eV below the conduction-band bottom. That isn't among the levels above, since the state at a charge of −1 misses being stable by 0.15 eV where it comes nearest. In that state, with one unpaired electron, it has 1 Sb at 2.98 Å, 2 Bi at 3.02 to 3.06 Å and 3 Te at 3.43 to 3.59 Å, where Te had 1 Sb at 2.99 Å and 2 Bi at 3.06 Å, and lies 0.4 Å off the site.", "The charge +1 misses being stable by 0.24 eV. But its hole is taken to move with the valence-band top from r²SCAN to HSE06, which adds 0.16 eV, while those at +2 aren't, in much the same structure. So it may be stable, and its energy and levels aren't settled. The charge −1 misses being stable by 0.15 eV. But its hole is taken to move with the valence-band top from r²SCAN to HSE06, which adds 0.16 eV, while those at 0 aren't, in much the same structure. So it may be stable, and its energy and levels aren't settled. Whether a charge more positive than −1 is stable isn't known, since that turns on an energy that this method can't give.", "These numbers aren't settled, and are only for information. The charges that came out stable are +2, 0 and −2. With the Fermi level at the valence-band top, the formation energy came out at 1.29 eV at a charge of +2, 1.62 eV at +1, 1.47 eV at 0 and 1.80 eV at −1. Counted from the valence-band top, the runs put the level (+2/0) at 0.09 eV and the level (0/−2) at 0.18 eV.", "The chemical potentials rest on energies at 0 K in r²SCAN+rVV10, by our DFT code, of the elements, the host and any competing phases, each relaxed within its symmetry and searched for lower magnetic states in small cells. Those phases were picked from lists of known and predicted crystals by earlier calculations and learned potentials' estimates, so one may have been missed. Unmeasured cells that seem to be only the host with a little of the guest weren't counted.", "The potentials depend on a compound of which our lists have no measured structure. If it isn't really so stable, the defect would usually cost less."], "on HSE06": ["Our DFT code then relaxed the perfect cell and six of the defect's structures in HSE06, on the same lattice but without dispersion forces. The perfect cell's atoms moved by up to 0.05 Å, which gained 0.05 eV, and the defect's structures were given the same moves beforehand. The valence-band top and the gap of 0.63 eV are HSE06's by our DFT code for the crystal's own cell, whose atoms were relaxed likewise, but on a k-mesh and with its symmetry kept. That widened the gap by 0.03 eV.", "At each structure's end our DFT code searched for a lower electronic state, with the net spin free. The atoms were held in that search, so it can miss a state that is lower only once they have moved. For the states that count it found none more than 0.03 eV lower.", "At a charge of 0 the defect was also relaxed from the structure and spin that it has in DD-RSH-CAM, which gave no clearly lower state that it holds tightly.", "With r²SCAN+rVV10, VASP also relaxed the states that are stable or nearly so in a larger supercell, of 100 atoms whose images lie 15.1 Å apart, and corrected them likewise. That changed their energies by +0.46 eV at +2, +0.30 eV at +1, +0.25 eV at 0, +0.10 eV at −1 and +0.01 eV at −2. In that cell they and the perfect crystal were last relaxed with four k-points in place of one, which by itself changed their energies by up to 0.03 eV, except that a state with a trapped or a widely spread carrier kept one, and takes that change from a state without it. HSE06 wasn't run in that cell, and its energies at those charges are given the same changes. A still larger cell might move a level by up to as much again, either way. Any other charge takes the change of the nearest one that was repeated.", "As the Fermi level rises through the gap, the defect's charge goes from +2 to 0, then −2. (+2/0) lies 0.17 eV above the valence-band top and 0.47 eV below the conduction-band bottom. It takes more than one electron at once (negative U), and there the charge +1 lies 0.12 eV higher. (0/−2) lies 0.22 eV above the valence-band top and 0.41 eV below the conduction-band bottom. It takes more than one electron at once, but there the charge −1 lies 0.04 eV higher, so near that a negative U isn't shown.", "Counting from the valence-band top, the study from r²SCAN+rVV10's energies, in HSE06's gap of 0.60 eV on r²SCAN's structure, has (+2/0) at 0.09 eV; (0/−2) at 0.18 eV. Not all of that study's levels are settled.", "At a charge of −2, it has 1 Sb at 3.00 Å, 2 Bi at 3.03 Å and 3 Te at 3.56 to 3.61 Å, where Te had 1 Sb at 2.96 Å and 2 Bi at 3.06 Å, and lies 0.5 Å off the site. At a charge of 0, it has 1 Te at 2.96 Å, 1 Sb at 2.97 Å and 2 Bi at 3.02 to 3.22 Å, where Te had 1 Sb at 2.96 Å and 2 Bi at 3.06 Å, and lies 0.4 Å off the site. At a charge of +2, it has 3 Te at 2.92 to 3.47 Å and 1 Sb at 3.06 Å, where Te had 1 Sb at 2.96 Å and 2 Bi at 3.06 Å (of which 2 Bi are now 3.81 to 4.06 Å away), and lies 1.0 Å off the site.", "The defect's own relaxation in HSE06 gained 0.06 eV at +2, 0.07 eV at +1, 0.07 eV at 0, 0.03 eV at −1 and 0.02 eV at −2.", "The following capture's numbers are only for information, and aren't settled, since one of its two states isn't counted as stable. At a charge of +2 the defect can capture an electron from the conduction-band bottom, which frees 0.35 eV. The atoms then move, by 8.0 amu^½ Å in mass-weighted distance, and give 0.33 eV to phonons, so the emission peaks at 0.02 eV. Of that relaxation, 0.03 eV is the correction for the cell's size, mostly for the ions' polarisation beyond it. The motion and its forces are only those within the cell. By the forces that set off that motion, the phonons' mean energy is 10 meV, and so the Huang–Rhys factor is 33. That makes the band 0.14 eV wide at half its height in the cold, and 0.31 eV at 300 K. The two states' parabolas cross 0.00 eV up, which is the classical barrier to capture without light. Any error in HSE06's gap passes into these energies. This capture is at the level (+2/+1), 0.28 eV above the valence-band top and 0.35 eV below the conduction-band bottom. That isn't among the levels above, since the state at a charge of +1 misses being stable by 0.12 eV where it comes nearest. In that state, with one unpaired electron and 44% of the atoms' spin on one Bi, one Sn and one Te, it has 3 Te at 2.97 to 3.45 Å, 1 Sb at 3.04 Å and 1 Bi at 3.32 Å, where Te had 1 Sb at 2.96 Å and 2 Bi at 3.06 Å (of which 1 Bi is now 3.92 Å away), and lies 0.8 Å off the site.", "That near the valence-band top, and at so high a charge, (+2/0) may not lie in the gap at all, given the error of the correction for the cell's size."], "on DD-RSH-CAM": ["Our DFT code then relaxed the perfect cell and six of the defect's structures in DD-RSH-CAM, on the same lattice but without dispersion forces. The perfect cell's atoms moved by up to 0.02 Å, which gained 0.00 eV, and the defect's structures were given the same moves beforehand. The valence-band top and the gap of 0.47 eV are DD-RSH-CAM's by our DFT code for the crystal's own cell, whose atoms were relaxed likewise, but on a k-mesh and with its symmetry kept. That widened the gap by 0.01 eV. DD-RSH-CAM's share of exact exchange falls from 100% at short range to 3% at long range, which is the inverse of the crystal's electronic permittivity, and is half way between at 0.4 Å.", "At each structure's end our DFT code searched for a lower electronic state, with the net spin free. The atoms were held in that search, so it can miss a state that is lower only once they have moved. For the states that count it found none more than 0.03 eV lower.", "At a charge of 0 the defect was also relaxed from the structure and spin that it has in HSE06, which gave no clearly lower state that it holds tightly.", "With r²SCAN+rVV10, VASP also relaxed the states that are stable or nearly so in a larger supercell, of 100 atoms whose images lie 15.1 Å apart, and corrected them likewise. That changed their energies by +0.46 eV at +2, +0.30 eV at +1, +0.25 eV at 0, +0.10 eV at −1 and +0.01 eV at −2. In that cell they and the perfect crystal were last relaxed with four k-points in place of one, which by itself changed their energies by up to 0.03 eV, except that a state with a trapped or a widely spread carrier kept one, and takes that change from a state without it. DD-RSH-CAM wasn't run in that cell, and its energies at those charges are given the same changes. A still larger cell might move a level by up to as much again, either way. Any other charge takes the change of the nearest one that was repeated.", "As the Fermi level rises through the gap, the defect's charge goes from +2 to 0, then −2. (+2/0) lies 0.04 eV above the valence-band top and 0.43 eV below the conduction-band bottom. It takes more than one electron at once, but there the charge +1 lies 0.09 eV higher, so near that a negative U isn't shown. (0/−2) lies 0.09 eV above the valence-band top and 0.38 eV below the conduction-band bottom. It takes more than one electron at once, but there the charge −1 lies 0.01 eV higher, so near that a negative U isn't shown.", "Counting from the valence-band top, the study from r²SCAN+rVV10's energies, in HSE06's gap of 0.6 eV, has (+2/0) at 0.09 eV; (0/−2) at 0.18 eV. That puts (+2/0) 0.51 eV and (0/−2) 0.42 eV below HSE06's conduction-band bottom. Not all of that study's levels are settled.", "At a charge of −2, it has 1 Sb at 3.02 Å, 2 Bi at 3.05 Å and 3 Te at 3.50 to 3.58 Å, where Te had 1 Sb at 2.98 Å and 2 Bi at 3.06 Å, and lies 0.5 Å off the site. At a charge of 0, it has 1 Sb at 3.00 Å, 2 Bi at 3.04 to 3.20 Å and 2 Te at 3.05 to 3.59 Å, where Te had 1 Sb at 2.98 Å and 2 Bi at 3.06 Å, and lies 0.4 Å off the site. At a charge of +2, it has 3 Te at 2.94 to 3.45 Å and 1 Sb at 3.08 Å, where Te had 1 Sb at 2.98 Å and 2 Bi at 3.06 Å (of which 2 Bi are now 3.76 to 4.02 Å away), and lies 0.9 Å off the site.", "The defect's own relaxation in DD-RSH-CAM gained 0.01 eV at +2, 0.02 eV at +1, 0.02 eV at 0, 0.01 eV at −1 and 0.01 eV at −2.", "That near the valence-band top, and at so high a charge, (+2/0) may not lie in the gap at all, given the error of the correction for the cell's size."]}, "run_times": ["HSE06 single point, with a search for lower states, in our DFT code (50 atoms): 13 s on one H100.", "HSE06 relaxation, with a search for lower states, in our DFT code, 7 runs (50 atoms): 161 to 2,082 s each on 8 vCPUs (AMD EPYC, Intel Xeon).", "HSE06 band edges of the host in our DFT code (10 atoms): 12 s on 16 vCPUs (AMD EPYC).", "HSE06 relaxation of the host's own cell in our DFT code (10 atoms): 47 s on 8 vCPUs (AMD EPYC).", "HSE06 band edges of the host in our DFT code (10 atoms): 24 s on 8 vCPUs (AMD EPYC).", "DD-RSH-CAM single point, with a search for lower states, in our DFT code (50 atoms): 219 s on 8 vCPUs (AMD EPYC).", "DD-RSH-CAM relaxation, with a search for lower states, in our DFT code, 7 runs (50 atoms): 155 to 1,608 s each on 8 vCPUs (AMD EPYC, Intel Xeon).", "DD-RSH-CAM band edges of the host in our DFT code (10 atoms): 14 s on 16 vCPUs (AMD EPYC).", "DD-RSH-CAM relaxation of the host's own cell in our DFT code (10 atoms): 58 s on 8 vCPUs (AMD EPYC).", "DD-RSH-CAM band edges of the host in our DFT code (10 atoms): 74 s on 8 vCPUs (Intel Xeon).", "HSE06 single point, with a search for lower states, in our DFT code (50 atoms): 274 s on 8 vCPUs (AMD EPYC).", "HSE06 single point of a reference in our DFT code, 2 runs (2 to 3 atoms): 12 to 22 s each on 8 vCPUs (AMD EPYC).", "r²SCAN+rVV10 single point, with a search for lower states, in our DFT code, 4 runs (50 atoms): 40 to 138 s each on 8 vCPUs (AMD EPYC, Intel Xeon).", "r²SCAN+rVV10 single point of a reference in our DFT code, 2 runs (2 to 3 atoms): 3 to 5 s each on 8 vCPUs (AMD EPYC)."]}